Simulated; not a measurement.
{"formula": "LiTi2O4", "space_group": "P2/m", "property": "magnetic ground state among collinear orders", "method": {"name": "r²SCAN+U (U = 1.4 eV on Ti)", "program": "dft", "known_error": "On oxides and halides with a U in our tests, it told rightly whether a magnet has a net moment or is an antiferromagnet in 158 of 184, missed measured ordered moments by 0.3 μB on average, and gave an order to 10 of 11 that really have none. Its competing phases and elements may have used one too. Put on one zero, their energies agreed within 0.13 meV per atom in nine of ten, but about one magnetic run in fifty ended in another state."}, "notes": ["The moments are spins alone, and a site's is that within a sphere whose radius is about 0.4 of its atom's shortest bond.", "A label such as Ti5 counts that element's sites, in the structure's order.", "The polarisation is averaged over about 0.1 eV.", "The crystal's structure is within 0.1 Å of space group C2/m.", "A U can give moments to a compound with one d electron that really has none, as it does the metal SrVO₃, and VO₂, whose ions really pair.", "With a U, an order of the d orbitals can distort a crystal far more than it really does."], "caution": "Some of these results are doubtful; see the notes after them.", "values": {"magnetic_order": "ferrimagnetic", "kind_of_order_is_decided_in_this_method": false, "net_moment_μB_per_formula_unit": 0.47, "magnetisation_T": 0.073, "site_moments_μB": {"Ti5": 0.29, "Ti3": 0.2, "Ti2": 0.04, "Ti4": 0.57, "Ti1": -0.58}, "spin_polarisation_at_fermi_level_percent": 38, "list_of_orders": [{"order": "parallel spins", "energy_meV_per_magnetic_atom": 0}, {"order": "spins opposed in none of the Ti–Ti pairs at 3.00 Å, all at 5.12 Å and none at 5.19 Å (0.4 μB on only 3/4 of the Ti)", "energy_meV_per_magnetic_atom": 8.1}, {"order": "spins opposed in none of the Ti–Ti pairs at 2.97 Å, none at 3.00 Å, none at 5.12 Å, half at 5.17 Å and all at 5.19 Å (0.4 μB on only 3/4 of the Ti)", "energy_meV_per_magnetic_atom": 52}, {"order": "spins opposed in all of the Ti–Ti pairs at 3.00 Å, none at 5.12 Å and none at 5.19 Å (0.4 μB on only half of the Ti)", "energy_meV_per_magnetic_atom": 62}]}, "structure": {"cell": {"a": 5.99, "b": 5.915, "c": 8.477, "beta": 90.53}, "sites": [["Li", "2m", 0.2448, 0, 0.3725], ["Li", "2n", 0.2529, 0.5, 0.1234], ["Ti", "1a", 0, 0, 0], ["Ti", "1d", 0.5, 0, 0], ["Ti", "1f", 0, 0.5, 0.5], ["Ti", "1h", 0.5, 0.5, 0.5], ["Ti", "4o", 0.2533, 0.2521, 0.7505], ["O", "2m", 0.0269, 0, 0.7656], ["O", "2m", 0.4809, 0, 0.767], ["O", "2n", 0.0235, 0.5, 0.7335], ["O", "2n", 0.4762, 0.5, 0.7391], ["O", "4o", 0.2452, 0.2748, 0.5146], ["O", "4o", 0.2582, 0.2298, 0.9821]], "relaxed_in": "r²SCAN+U (U = 1.4 eV on Ti)", "starting_structure": "a measured one from the Crystallography Open Database"}, "ground_state": {"method": "r²SCAN+U", "program": "dft", "energy_above_hull_meV_per_atom": 2}, "notes_on_the_results": {"notes": ["By their coarse meshes of k-points, the list's energies can be several meV off.", "The crystal's relaxation began in space group Fd-3m with 14 atoms in the primitive cell, and didn't keep that symmetry.", "One compound that might be among its lowest competing phases, Li₅Ti₁₂O₂₄ (from the Materials Project, space group P3m1, with 123 atoms in its primitive cell), went uncalculated, so the energy above the hull may be too low.", "The magnetic order is undecided, since the runs disagree on how the lowest states rank. One of them has opposed spins and no net moment, and the values are for another. Spins are parallel out to 5.92 Å, and opposed in all of the Ti1–Ti4 pairs at 5.95 Å and in none of the Ti1–Ti1 pairs at 5.99 Å. That leaves out the Ti atoms with smaller moments.", "This is the lowest state found from ten collinear starts. The list's distances and energies, per magnetic atom, are from rougher runs with fewer k-points, on the structure relaxed from parallel spins. The order that ends lowest has 2/5 at 2.97 Å, none at 3.00 Å, none at 5.12 Å, 3/5 at 5.17 Å and none at 5.19 Å opposed. With the two compared states relaxed and with the full k-points, this state lies 16.2 meV per magnetic atom below parallel spins. The list leaves out further states, from +94 up. The atoms that count as magnetic here are 1/4 of the Ti.", "This order ends lower than any in the list, after a relaxation that strains the crystal by up to 2.0% and shifts atoms by up to 0.08 Å.", "The electrons with a U may settle in several states, and this is the lowest that a search found in this cell. The orbitals with a U have less symmetry than the starting structure, and the atoms were free to follow.", "It isn't a half-metal: the minority spin has a gap of 0.14 eV, but the Fermi level lies 0.16 eV above it.", "The crystal comes out as a metal with its U, which suits insulators: a U favours moments, and an order of charges or orbitals that would open a gap can be missed."]}}